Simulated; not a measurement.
{"series": "Core levels after adsorption of the dimethylaminosilanes on bare α-Al₂O₃(0001)", "what_changes": "the number of amino groups", "about": "These values are gathered from the members' own records, and the series may have further members that aren't given here. A pair of members is compared in the methods that have both. The methods disagree on it if two put it in opposite orders, each by more than any stated margin, and it's otherwise too close to tell if one is within that margin. Signs are counted likewise. A percentage is null where the mean size is within the margin. Agreement between methods doesn't show that they're right.", "quantities": [{"quantity": "Si 2p3/2 binding energy from the clean face's vacuum level, in eV", "methods_and_checks": ["Plane-wave PAW DFT in VASP 6.6.1, as the difference of total energies with and without a core hole, corrected on a surface for the hole's periodic images. Each functional takes the same structure, which r²SCAN+rVV10 in our DFT code relaxed, mostly from a learned potential's proposal. Each element's binding energies are tied to one measured line, so the functionals' agreement on their size shows little, and it's their changes between members that test them. The runs have a frozen core, and on our test molecules r²SCAN's 2p shifts of Al, Si, P and S were on average 6 to 7% larger than all-electron PySCF's, by up to 0.6 eV, and some metals' were off by as large a share or more. A small shift whose initial- and final-state parts nearly cancel can be off by a larger one. A member with unlike atoms of an element gives the sort that its note names. Unless the quantity names an element, that atom can be of another element from one member to the next, as the one that binds comes first. Outside metals each face has its own zero, its vacuum level, so a change of binding energy between faces includes that of their potentials, and spectra wouldn't show it as it stands. Members can differ in their site and coverage, and their own records have the known errors."], "members": [{"member": "SiH2(NMe2)2", "note": "2p3/2 of Si in SiH2(NMe2)2, bonded to 2 H and 2 N, and to O of the surface; its own record has a doubt; its sort is unchecked against measurements", "r²SCAN": 106.57, "HSE06": 106.65, "PBEsol": 106.47}, {"member": "SiH(NMe2)3", "note": "2p3/2 of Si in SiH(NMe2)3, bonded to H and 3 N; its sort is unchecked against measurements", "r²SCAN": 107.97, "HSE06": 108.07, "PBEsol": 107.86}], "agreement": {"margin": 0.1, "all methods": {"on_each_member's_sign": {"agree": 2, "disagree": 0}, "on_each_pair's_order": {"agree": 1, "disagree": 0}}, "HSE06 against r²SCAN": {"on_each_member's_sign": {"agree": 2, "disagree": 0}, "on_each_pair's_order": {"agree": 1, "disagree": 0}, "mean_difference": 0.09, "mean_absolute_difference_as_percent_of_the_mean_size": 0.1, "mean_absolute_difference_in_changes_between_members_as_percent_of_their_mean_size": 1.4}, "PBEsol against r²SCAN": {"on_each_member's_sign": {"agree": 2, "disagree": 0}, "on_each_pair's_order": {"agree": 1, "disagree": 0}, "mean_difference": -0.105, "mean_absolute_difference_as_percent_of_the_mean_size": 0.1, "mean_absolute_difference_in_changes_between_members_as_percent_of_their_mean_size": 0.7}}}, {"quantity": "shift of the named atom's line from the free molecule's, in eV", "methods_and_checks": ["Plane-wave PAW DFT in VASP 6.6.1, as the difference of total energies with and without a core hole, corrected on a surface for the hole's periodic images. Each functional takes the same structure, which r²SCAN+rVV10 in our DFT code relaxed, mostly from a learned potential's proposal. Each element's binding energies are tied to one measured line, so the functionals' agreement on their size shows little, and it's their changes between members that test them. The runs have a frozen core, and on our test molecules r²SCAN's 2p shifts of Al, Si, P and S were on average 6 to 7% larger than all-electron PySCF's, by up to 0.6 eV, and some metals' were off by as large a share or more. A small shift whose initial- and final-state parts nearly cancel can be off by a larger one. A member with unlike atoms of an element gives the sort that its note names. Unless the quantity names an element, that atom can be of another element from one member to the next, as the one that binds comes first. Outside metals each face has its own zero, its vacuum level, so a change of binding energy between faces includes that of their potentials, and spectra wouldn't show it as it stands. Members can differ in their site and coverage, and their own records have the known errors."], "members": [{"member": "SiH2(NMe2)2", "note": "2p3/2 of Si in SiH2(NMe2)2, bonded to 2 H and 2 N, and to O of the surface; counted from free SiH2(NMe2)2's Si bonded to 2 H and 2 N; its own record has a doubt; its sort is unchecked against measurements", "r²SCAN": 0.23, "HSE06": 0.27, "PBEsol": 0.19}, {"member": "SiH(NMe2)3", "note": "2p3/2 of Si in SiH(NMe2)3, bonded to H and 3 N; counted from free SiH(NMe2)3's Si bonded to H and 3 N; its sort is unchecked against measurements", "r²SCAN": 1.81, "HSE06": 1.86, "PBEsol": 1.78}], "agreement": {"margin": 0.1, "all methods": {"on_each_member's_sign": {"agree": 2, "disagree": 0}, "on_each_pair's_order": {"agree": 1, "disagree": 0}}, "HSE06 against r²SCAN": {"on_each_member's_sign": {"agree": 2, "disagree": 0}, "on_each_pair's_order": {"agree": 1, "disagree": 0}, "mean_difference": 0.045, "mean_absolute_difference_as_percent_of_the_mean_size": 4.4, "mean_absolute_difference_in_changes_between_members_as_percent_of_their_mean_size": 0.6}, "PBEsol against r²SCAN": {"on_each_member's_sign": {"agree": 2, "disagree": 0}, "on_each_pair's_order": {"agree": 1, "disagree": 0}, "mean_difference": -0.035, "mean_absolute_difference_as_percent_of_the_mean_size": 3.4, "mean_absolute_difference_in_changes_between_members_as_percent_of_their_mean_size": 0.6}}}, {"quantity": "N 1s binding energy from the clean face's vacuum level, in eV", "methods_and_checks": ["Plane-wave PAW DFT in VASP 6.6.1, as the difference of total energies with and without a core hole, corrected on a surface for the hole's periodic images. Each functional takes the same structure, which r²SCAN+rVV10 in our DFT code relaxed, mostly from a learned potential's proposal. Each element's binding energies are tied to one measured line, so the functionals' agreement on their size shows little, and it's their changes between members that test them. The runs have a frozen core, and on our test molecules r²SCAN's 2p shifts of Al, Si, P and S were on average 6 to 7% larger than all-electron PySCF's, by up to 0.6 eV, and some metals' were off by as large a share or more. A small shift whose initial- and final-state parts nearly cancel can be off by a larger one. A member with unlike atoms of an element gives the sort that its note names. Unless the quantity names an element, that atom can be of another element from one member to the next, as the one that binds comes first. Outside metals each face has its own zero, its vacuum level, so a change of binding energy between faces includes that of their potentials, and spectra wouldn't show it as it stands. Members can differ in their site and coverage, and their own records have the known errors."], "members": [{"member": "SiH2(NMe2)2", "note": "1s of N in SiH2(NMe2)2, bonded to 2 C and Si, and to Al of the surface; its own record has a doubt; its sort is unchecked against measurements", "r²SCAN": 403.74, "HSE06": 403.79, "PBEsol": 403.91}, {"member": "SiH(NMe2)3", "note": "1s of N in SiH(NMe2)3, bonded to 2 C and Si, and to Al of the surface; its sort is unchecked against measurements", "r²SCAN": 405.39, "HSE06": 405.49, "PBEsol": 405.5}], "agreement": {"margin": 0.1, "all methods": {"on_each_member's_sign": {"agree": 2, "disagree": 0}, "on_each_pair's_order": {"agree": 1, "disagree": 0}}, "HSE06 against r²SCAN": {"on_each_member's_sign": {"agree": 2, "disagree": 0}, "on_each_pair's_order": {"agree": 1, "disagree": 0}, "mean_difference": 0.075, "mean_absolute_difference_as_percent_of_the_mean_size": 0.0, "mean_absolute_difference_in_changes_between_members_as_percent_of_their_mean_size": 3.0}, "PBEsol against r²SCAN": {"on_each_member's_sign": {"agree": 2, "disagree": 0}, "on_each_pair's_order": {"agree": 1, "disagree": 0}, "mean_difference": 0.14, "mean_absolute_difference_as_percent_of_the_mean_size": 0.0, "mean_absolute_difference_in_changes_between_members_as_percent_of_their_mean_size": 3.6}}}, {"quantity": "C 1s binding energy from the clean face's vacuum level, in eV", "methods_and_checks": ["Plane-wave PAW DFT in VASP 6.6.1, as the difference of total energies with and without a core hole, corrected on a surface for the hole's periodic images. Each functional takes the same structure, which r²SCAN+rVV10 in our DFT code relaxed, mostly from a learned potential's proposal. Each element's binding energies are tied to one measured line, so the functionals' agreement on their size shows little, and it's their changes between members that test them. The runs have a frozen core, and on our test molecules r²SCAN's 2p shifts of Al, Si, P and S were on average 6 to 7% larger than all-electron PySCF's, by up to 0.6 eV, and some metals' were off by as large a share or more. A small shift whose initial- and final-state parts nearly cancel can be off by a larger one. A member with unlike atoms of an element gives the sort that its note names. Unless the quantity names an element, that atom can be of another element from one member to the next, as the one that binds comes first. Outside metals each face has its own zero, its vacuum level, so a change of binding energy between faces includes that of their potentials, and spectra wouldn't show it as it stands. Members can differ in their site and coverage, and their own records have the known errors."], "members": [{"member": "SiH2(NMe2)2", "note": "1s of C in SiH2(NMe2)2, bonded to 3 H and N; its own record has a doubt; its sort is unchecked against measurements", "r²SCAN": 290.73, "HSE06": 290.76, "PBEsol": 290.71}, {"member": "SiH(NMe2)3", "note": "1s of C in SiH(NMe2)3, bonded to 3 H and N; its sort is unchecked against measurements", "r²SCAN": 291.49, "HSE06": 291.53, "PBEsol": 291.43}], "agreement": {"margin": 0.1, "all methods": {"on_each_member's_sign": {"agree": 2, "disagree": 0}, "on_each_pair's_order": {"agree": 1, "disagree": 0}}, "HSE06 against r²SCAN": {"on_each_member's_sign": {"agree": 2, "disagree": 0}, "on_each_pair's_order": {"agree": 1, "disagree": 0}, "mean_difference": 0.035, "mean_absolute_difference_as_percent_of_the_mean_size": 0.0, "mean_absolute_difference_in_changes_between_members_as_percent_of_their_mean_size": 1.3}, "PBEsol against r²SCAN": {"on_each_member's_sign": {"agree": 2, "disagree": 0}, "on_each_pair's_order": {"agree": 1, "disagree": 0}, "mean_difference": -0.04, "mean_absolute_difference_as_percent_of_the_mean_size": 0.0, "mean_absolute_difference_in_changes_between_members_as_percent_of_their_mean_size": 5.3}}}, {"quantity": "shift from the substrate's own line, of a surface atom that the species has changed, in eV", "methods_and_checks": ["Plane-wave PAW DFT in VASP 6.6.1, as the difference of total energies with and without a core hole, corrected on a surface for the hole's periodic images. Each functional takes the same structure, which r²SCAN+rVV10 in our DFT code relaxed, mostly from a learned potential's proposal. Each element's binding energies are tied to one measured line, so the functionals' agreement on their size shows little, and it's their changes between members that test them. The runs have a frozen core, and on our test molecules r²SCAN's 2p shifts of Al, Si, P and S were on average 6 to 7% larger than all-electron PySCF's, by up to 0.6 eV, and some metals' were off by as large a share or more. A small shift whose initial- and final-state parts nearly cancel can be off by a larger one. A member with unlike atoms of an element gives the sort that its note names. Unless the quantity names an element, that atom can be of another element from one member to the next, as the one that binds comes first. Outside metals each face has its own zero, its vacuum level, so a change of binding energy between faces includes that of their potentials, and spectra wouldn't show it as it stands. Members can differ in their site and coverage, and their own records have the known errors."], "members": [{"member": "SiH2(NMe2)2", "note": "1s of surface O bonded to 2 Al, and to Si of the species; its own record has a doubt; its sort is unchecked against measurements", "r²SCAN": 1.43, "HSE06": 1.45, "PBEsol": 1.36}, {"member": "SiH(NMe2)3", "note": "2p3/2 of surface Al bonded to 3 O, and to N of the species; its sort is unchecked against measurements", "r²SCAN": -0.35, "HSE06": -0.29, "PBEsol": -0.24}], "agreement": {"margin": 0.1, "all methods": {"on_each_member's_sign": {"agree": 2, "disagree": 0}, "on_each_pair's_order": {"agree": 1, "disagree": 0}}, "HSE06 against r²SCAN": {"on_each_member's_sign": {"agree": 2, "disagree": 0}, "on_each_pair's_order": {"agree": 1, "disagree": 0}, "mean_difference": 0.04, "mean_absolute_difference_as_percent_of_the_mean_size": 4.5, "mean_absolute_difference_in_changes_between_members_as_percent_of_their_mean_size": 2.2}, "PBEsol against r²SCAN": {"on_each_member's_sign": {"agree": 2, "disagree": 0}, "on_each_pair's_order": {"agree": 1, "disagree": 0}, "mean_difference": 0.02, "mean_absolute_difference_as_percent_of_the_mean_size": 10.1, "mean_absolute_difference_in_changes_between_members_as_percent_of_their_mean_size": 10.1}}}]}